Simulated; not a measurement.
{"formula": "Ag6TeS2", "space_group": "C2/c", "property": "Bader charges", "method": {"name": "r²SCAN, with Bader's analysis of the density", "program": "our DFT code", "known_error": "In our tests on over 100 crystals, our DFT code's and VASP's mean charges of an element differed by 0.01 e in the median, and by about 0.3 e at most, in perchlorates, where our DFT code's match a calculation with all the electrons."}, "notes": ["Sites are numbered by element in the order of the structure's list, and are given only where an element's atoms differ by 0.05 e or more.", "A Bader charge is not an oxidation state: in a salt it's usually smaller, and in an alloy it also counts how the atoms share the space.", "Our own script averages the atoms' charges, and gives any maximum of the density on a bond between two like atoms of a non-metal or metalloid to those atoms.", "The values leave out spin–orbit coupling.", "The remaining notes are on the crystal's structure and ground state.", "r²SCAN puts Cu's and Ag's filled d levels too high, so such a compound's gap is typically 0.6 to 1.1 eV too narrow, and can close."], "structure": {"cell": {"a": 14.929, "b": 7.002, "c": 9.158, "beta": 124.72}, "sites": [["Ag", "8f", 0.0924, 0.233, 0.1995], ["Ag", "8f", 0.1076, 0.461, 0.928], ["Ag", "8f", 0.1347, 0.1323, 0.5743], ["Te", "4e", 0, 0.929, 0.25], ["S", "8f", 0.1808, 0.4579, 0.7389]], "relaxed_in": "r²SCAN", "starting_structure": "a calculated one from the Alexandria database"}, "values": {"mean_charges_e": {"Ag": 0.29, "Te": -0.28, "S": -0.72}, "charges_of_unlike_sites_e": {"Ag1": 0.22, "Ag2": 0.34, "Ag3": 0.3}, "mean_basin_volumes_Å3": {"Ag": 20.2, "Te": 29.9, "S": 22.7}}, "ground_state": {"method": "r²SCAN", "program": "our DFT code", "energy_above_hull_meV_per_atom": 29, "magnetic_order": "none"}, "run_times": {"this_property": ["Our DFT code, r²SCAN single point with Bader charges (18 atoms, 96 k-points): 20 s on 16 vCPUs (AMD EPYC)."]}}